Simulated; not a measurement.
{"formula": "CsReF8", "space_group": "P4/nmm", "property": "elastic stiffness", "method": {"name": "r²SCAN, from the stresses under strains of about 1% with the atoms relaxed, at 0 K", "program": "dft", "known_error": "In our tests of r²SCAN on semiconductors and insulators without moments, the bulk modulus was typically 6% from the measured one (167 crystals), and the shear modulus 4%, mostly too high (57)."}, "notes": ["The constants are the independent ones, in Voigt's notation, with x along a and y in the plane of a and b.", "The first three moduli are a polycrystal's, as Hill's means of Reuss's and Voigt's bounds, and they give the sound speeds and the Debye temperature. The hydrostatic bulk modulus is a single crystal's, in the limit of zero pressure. The minimum conductivity is Cahill's estimate of what vibrations alone would carry in the same solid fully disordered, at high temperature, and isn't the crystal's.", "An elastically stable crystal can still have unstable vibrations.", "The values leave out spin–orbit coupling.", "The remaining notes are on the crystal's structure and ground state.", "The gap of a halide in r²SCAN is typically 25 to 35% too narrow, by our tests."], "structure": {"origin_choice": 2, "cell": {"a": 7.871, "c": 5.106}, "sites": [["Cs", "2a", 0.75, 0.25, 0], ["Re", "2c", 0.25, 0.25, 0.3856], ["F", "8i", 0.25, 0.0467, 0.583], ["F", "8j", 0.1068, 0.1068, 0.1816]], "relaxed_in": "r²SCAN", "starting_structure": "a calculated one from the Materials Project"}, "values": {"bulk_modulus_GPa": 16.1, "shear_modulus_GPa": 5.8, "young_modulus_GPa": 15.4, "poisson_ratio": 0.34, "elastically_stable": true, "elastic_constants_GPa": {"C11": 30.0, "C12": 13.7, "C13": 11.3, "C33": 18.1, "C44": 7.9, "C66": 2.4}, "density_g_per_cm3": 4.95, "hydrostatic_bulk_modulus_GPa": 15.4, "bulk_modulus_bounds_GPa": [15.4, 16.7], "shear_modulus_bounds_GPa": [5.1, 6.4], "universal_anisotropy_index": 1.4, "bulk_over_shear_modulus": 2.79, "young_moduli_along_x_y_z_GPa": [21.0, 21.0, 12.3], "linear_compressibilities_along_x_y_z_per_TPa": [12.7, 12.7, 39.4], "longitudinal_sound_speed_km_per_s": 2.19, "transverse_sound_speed_km_per_s": 1.08, "mean_sound_speed_km_per_s": 1.21, "debye_temperature_K": 144, "minimum_lattice_thermal_conductivity_W_per_m_K": 0.38}, "ground_state": {"method": "r²SCAN", "program": "dft", "energy_above_hull_meV_per_atom": 0, "magnetic_order": "none"}, "run_times": {"this_property": ["r²SCAN relaxation in a fixed cell for the elastic constants, 5 runs (20 atoms, 54 k-points): from 8 s (2 steps) to 24 s (8 steps) on 16 vCPUs (AMD EPYC), summing to 85 s."]}}